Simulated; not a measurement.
{"series": "O3* → O2* + O* on Rh(211)", "what_changes": "the layer that covers the face", "about": "These values are gathered from the members' own records, and the series may have further members that aren't given here. A pair of members is compared in the methods that have both. The methods disagree on it if two put it in opposite orders, each by more than any stated margin, and it's otherwise too close to tell if one is within that margin. Signs are counted likewise. A percentage is null where the mean size is within the margin. Agreement between methods doesn't show that they're right.", "quantities": [{"quantity": "the top above the free molecule, in eV", "methods_and_checks": ["Plane-wave PAW DFT. rev-vdW-DF2 made the structures and vibrations, from starts that learned potentials proposed, and r²SCAN+rVV10, optB88-vdW and RPBE are single points on those structures. optB88-vdW is close kin to rev-vdW-DF2, so their agreement shows little. RPBE has no dispersion, so it binds large fragments too weakly, to the slab and to each other. A star marks what is adsorbed. Energies are electronic, with no zero-point energy unless they say so. PET-MAD ran with D3 dispersion. A covered cell keeps its whole layer, and no barrier to getting through that is counted. Against 15 barriers of small molecules on Ru, Rh, Ir and NiAl, derived from measurements (three are those of functionals that match molecular beams, one of them RPBE), the mean absolute error was 0.41 eV (46% of the mean size) in rev-vdW-DF2, 0.50 (55%) in r²SCAN+rVV10, 0.35 (39%) in optB88-vdW and 0.16 (18%) in RPBE. On average rev-vdW-DF2 put the 7 from the gas 0.56 eV (77%) too low, the 5 splittings on the surface 0.29 eV (31%) too low and the 3 recombinations 0.28 eV (22%) too high. In rev-vdW-DF2, 29 differences between them of over 0.2 eV (0.87 on average) were 58% off, and 86% had the right sign. So rev-vdW-DF2 missed our pass mark (0.2 eV and 25%, with differences under 50% off and 85% right in sign). RPBE met it. Trends between faces are barely tested. No measured case had a halogen, a precursor or a large ligand, or was on Mo or a silicide. That check is of clean faces. Among spectators only two values were checked, water's binding among O on Ru and CO's barrier to burning among O on Rh (with 0.44 of a layer, against the measured 0.5), and the mean absolute error was 0.18 eV (20% of the mean size) in rev-vdW-DF2, 0.33 (37%) in r²SCAN+rVV10, 0.18 (21%) in optB88-vdW and 0.27 (30%) in RPBE. These are too few for a pass."], "members": [{"member": "(Cp)*, 3 in the cell, or 1.7 a nm² (Cp is cyclopentadienyl, C5H5)", "note": "In DFT a rough band between a minimum of the reactants and one of the products showed no saddle above both, so the top is the highest minimum on it. Its own record lists doubts.", "rev-vdW-DF2": -3.25, "r²SCAN+rVV10": -3.56, "optB88-vdW": -3.35, "RPBE": -2.54}, {"member": "(EtCp)*, 3 in the cell, or 1.7 a nm² (EtCp is ethylcyclopentadienyl, C7H9)", "note": "On the lowest proposed path DFT found no saddle, and its start relaxed straight to the products. Its own record lists doubts.", "r²SCAN+rVV10": -3.54, "optB88-vdW": -3.26, "RPBE": -2.16}, {"member": "(MeCp)*, 3 in the cell, or 1.7 a nm² (MeCp is methylcyclopentadienyl, C6H7)", "note": "In DFT a rough band between a minimum of the reactants and one of the products showed no saddle above both, so the top is the highest minimum on it. Its own record lists doubts. ", "rev-vdW-DF2": -3.23, "r²SCAN+rVV10": -3.59, "optB88-vdW": -3.36, "RPBE": -2.35}, {"member": "acac*, 3 in the cell, or 1.7 a nm² (acac is acetylacetonate, C5H7O2)", "note": "On the lowest proposed path DFT found no saddle, and its start relaxed straight to the products. Its own record lists doubts.", "r²SCAN+rVV10": -3.63, "optB88-vdW": -3.21, "RPBE": -1.86}, {"member": "hfac*, 3 in the cell, or 1.7 a nm² (hfac is hexafluoroacetylacetonate, C5HO2F6)", "note": "Its own record lists doubts. ", "rev-vdW-DF2": -3.01, "r²SCAN+rVV10": -3.24, "optB88-vdW": -3.11, "RPBE": -2.3}, {"member": "CH2CHCH2*, 3 in the cell, or 2.8 a nm²", "note": "On the lowest proposed path DFT found no saddle, and its start relaxed straight to the products. Its own record lists doubts. ", "r²SCAN+rVV10": -3.16, "optB88-vdW": -2.93, "RPBE": -1.56}, {"member": "Cl*, 6 in the cell, or 5.6 a nm²", "note": "On the lowest proposed path DFT found no saddle, and its start relaxed straight to the products. Its own record lists doubts.", "rev-vdW-DF2": -2.54, "r²SCAN+rVV10": -3.09, "optB88-vdW": -2.57, "RPBE": -1.17}, {"member": "O*, 8 in the cell, or 7.5 a nm²", "note": "On the lowest proposed path DFT found no saddle, and its start relaxed straight to the products. Its own record lists doubts. ", "rev-vdW-DF2": -2.04, "r²SCAN+rVV10": -2.47, "optB88-vdW": -2.04, "RPBE": -0.87}]}]}